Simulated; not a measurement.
{"formula": "Hf5Sn2", "space_group": "Cmcm", "property": "Bader charges", "method": {"name": "r²SCAN, with Bader's analysis of the density", "program": "our DFT code", "known_error": "In our tests on over 100 crystals, our DFT code's and VASP's mean charges of an element differed by 0.01 e in the median, and by about 0.3 e at most, in perchlorates, where our DFT code's match a calculation with all the electrons."}, "notes": ["Sites are numbered by element in the order of the structure's list, and are given only where an element's atoms differ by 0.05 e or more.", "A Bader charge is not an oxidation state: in a salt it's usually smaller, and in an alloy it also counts how the atoms share the space.", "Our own script averages the atoms' charges, and gives any maximum of the density on a bond between two like atoms of a non-metal or metalloid to those atoms.", "Electrons between the atoms, as in an electride, count as an atom's unless the density has a maximum there.", "The values leave out spin–orbit coupling."], "structure": {"cell": {"a": 4.19, "b": 35.942, "c": 4.166}, "sites": [["Hf", "4c", 0, 0.0309, 0.25], ["Hf", "4c", 0, 0.2498, 0.25], ["Hf", "4c", 0, 0.4673, 0.25], ["Hf", "4c", 0, 0.6088, 0.25], ["Hf", "4c", 0, 0.8239, 0.25], ["Sn", "4c", 0, 0.6894, 0.25], ["Sn", "4c", 0, 0.9054, 0.25]], "relaxed_in": "r²SCAN", "starting_structure": "a calculated one from the Alexandria database"}, "values": {"mean_charges_e": {"Hf": 0.73, "Sn": -1.82}, "charges_of_unlike_sites_e": {"Hf1": 0.22, "Hf2": 0.61, "Hf3": 0.43, "Hf4": 1.19, "Hf5": 1.2}, "mean_basin_volumes_Å3": {"Hf": 18.9, "Sn": 31.2}}, "ground_state": {"method": "r²SCAN", "program": "our DFT code", "energy_above_hull_meV_per_atom": 39, "magnetic_order": "none"}, "run_times": {"this_property": ["Our DFT code, r²SCAN single point with Bader charges (14 atoms, 288 k-points): 66 s on 16 vCPUs (Intel Xeon)."]}}